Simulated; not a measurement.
{"formula": "C4H5ClN2O4", "space_group": "P2_1/c", "property": "refractive index and optical absorption", "method": {"name": "r²SCAN+rVV10 by independent particles, moved to HSE06's gap, without excitons, local fields, phonons or spin–orbit coupling", "program": "dft", "known_error": "In our tests on three crystals of molecules or rare-gas atoms the refractive index was 6 to 9% too high, partly because their relaxed cells are denser than the measured ones."}, "notes": ["Local fields, which are strong in a molecule or a molecular ion, would lower the index most along its bonds, and can halve the birefringence, though they hardly changed a carbonate's.", "The onsets rest on HSE06's gap, which is too narrow in such crystals, and leave out excitons, which lower a real edge and so take back much of that error, or reverse it. In our two tests, that gap lay 0.3 and 0.4 eV above the measured edge of absorption.", "The remaining notes are on the crystal's structure and ground state.", "In a crystal of molecules, the gap in r²SCAN+rVV10 was typically 35 to 45% narrower than by G₀W₀ in our tests."], "values": {"refractive_index_at_long_wavelengths": 1.69, "electronic_permittivity": 2.86, "refractive_index_at_589_nm": 1.72, "refractive_index_at_589_nm_by_polarisation": {"at 53° from a": 1.56, "along b": 1.78, "at 36° from c": 1.81}, "birefringence_at_long_wavelengths": 0.232, "birefringence_at_589_nm": 0.251, "abbe_number": 38, "onset_of_direct_absorption_at_1_per_μm_eV": 4.76, "onset_above_band_gap_eV": 0.08, "onset_of_direct_absorption_at_10_per_μm_eV": 4.91, "direct_absorption_at_589_nm_per_μm": 0, "efficiency_of_an_ideal_solar_cell_0.5_μm_thick_by_direct_absorption_percent": 0.0}, "structure": {"cell": {"a": 5.11, "b": 8.505, "c": 15.074, "beta": 106.65}, "sites": [["C", "4e", 0.0149, 0.1026, 0.1261], ["C", "4e", 0.1351, 0.1862, 0.068], ["C", "4e", 0.1562, 0.6819, 0.3334], ["C", "4e", 0.194, 0.6584, 0.8522], ["H", "4e", 0.0555, -0.0219, 0.1373], ["H", "4e", 0.0917, 0.0274, 0.4212], ["H", "4e", 0.2582, 0.6254, 0.2882], ["H", "4e", 0.2688, 0.1299, 0.0333], ["H", "4e", 0.3227, 0.5827, 0.8249], ["O", "4e", 0.1703, 0.2241, 0.3596], ["O", "4e", 0.3955, 0.6259, 0.1392], ["O", "4e", 0.4305, 0.6376, 0.56], ["O", "4e", 0.4316, 0.1429, 0.7762], ["N", "4e", 0.0677, 0.5912, 0.9078], ["N", "4e", 0.0947, 0.162, 0.5507], ["Cl", "4e", 0.446, 0.2326, 0.8592]], "relaxed_in": "r²SCAN+rVV10", "starting_structure": "a measured one from the Crystallography Open Database"}, "ground_state": {"method": "r²SCAN+rVV10", "program": "dft", "energy_above_hull_meV_per_atom": 763, "magnetic_order": "none"}, "notes_on_the_results": {"notes": ["Every transition is moved up by 1.31 eV, which makes the least direct gap 4.74 eV, as in HSE06. The band gap in HSE06 is 4.69 eV, and without phonons nothing is absorbed between the two.", "The transition across r²SCAN+rVV10's least direct gap, at Γ, is weak: its Kane energy 2|p|²/m is 0.02 eV, as a mean over polarisations. That is summed over the 2 transitions within about 0.03 eV of the lowest. The first transition at that point whose mean Kane energy is 1 eV or more lies 1.51 eV higher.", "The polarisations' onsets lie close together: their spread, from where one reaches 1 per μm to where all do, is 0.05 eV.", "Up to 12 eV, the mean ε₂, smoothed by 0.1 eV, has 6 peaks, of which the lowest in energy and the most prominent are 0.59 at 4.9 eV, 3.7 at 6.4 eV, 3.8 at 7.4 eV and 2.9 at 10.2 eV.", "The remaining notes are on the crystal's structure and ground state.", "Its volume ends 8% smaller than in the measured structure from which it began. The calculation leaves out thermal and zero-point expansion."]}, "run_times": {"this_property": ["HSE06 single point with band energies (64 atoms, 18 k-points, bands at 7 k-points): 20 s on 32 vCPUs (AMD EPYC).", "r²SCAN+rVV10 single point with independent-particle optics (64 atoms, 30 k-points, 277 bands, k·p interpolation between the k-points): 65 s on 16 vCPUs (Intel Xeon).", "r²SCAN+rVV10 single point with independent-particle optics (64 atoms, 30 k-points, 1 k-point for the optics, 89 empty bands): 21 s on 16 vCPUs (AMD EPYC).", "Together these used 34 vCPU-minutes."]}}